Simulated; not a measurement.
{"formula": "LaCuSn", "space_group": "P6_3/mmc", "property": "electron–phonon coupling and superconductivity", "method": {"name": "An attempt at harmonic phonons and their coupling to the electrons by linear response in PBEsol, with spin–orbit coupling", "program": "dft", "known_error": "In our tests on 11 heavy superconductors it gave 0.4 to 3.4 times the measured transition temperatures, and typically 0.8 times."}, "notes": ["The second relaxation has no spin–orbit coupling.", "It's in PBEsol since the DFT code's linear response in r²SCAN doesn't take spin–orbit coupling."], "caution": "The crystal's structure or ground state is in some doubt; see the notes after the results.", "values": {"electron_phonon_coupling_lambda": null, "superconducting_temperature_K": null}, "structure": {"cell": {"a": 4.559, "c": 8.394}, "sites": [["La", "2a", 0, 0, 0], ["Cu", "2c", "1/3", "2/3", 0.25], ["Sn", "2d", "1/3", "2/3", 0.75]], "relaxed_in": "r²SCAN", "starting_structure": "a calculated one from the Materials Project"}, "ground_state": {"method": "r²SCAN", "program": "dft", "energy_above_hull_meV_per_atom": 0, "magnetic_order": "none"}, "notes_on_the_results": {"notes": ["No value is given. In PBEsol it has an imaginary harmonic phonon, of 6.8i meV at Γ. The crystal may distort, or be held by its atoms' own motion, or the functional may be wrong. In that phonon, Cu has 79% of the atoms' mean square displacement and Sn 21%. That displacement is 100% along c. Of the mean square motion between Cu and its nearest neighbours (Sn), nearly all is across the bonds. The run stops at the first phonon past about 2.5i meV, so any that it hadn't reached may be more strongly imaginary. For the linear response, the crystal was first relaxed again in PBEsol, where its volume is 4.5% smaller and its cell's proportions change by 3%.", "The remaining notes are on the crystal's structure and ground state.", "Learned potentials relaxed some other structures of this formula and put them higher, and DFT didn't calculate them, so one may still be lower."]}, "run_times": {"this_property": ["PBEsol single point, 2 runs (6 atoms): 5 s (75 k-points) and 9 s (726 k-points) on 4 vCPUs (AMD EPYC).", "PBEsol relaxation (6 atoms, 320 k-points, 5 steps): 12 s on 4 vCPUs (AMD EPYC).", "PBEsol+SOC DFPT electron–phonon coupling with its ground state, Boltzmann resistivity and Eliashberg equations, stopped early after an imaginary phonon (6 atoms, 144 k-points, 18-point q-mesh): 2.7 min on 60 vCPUs (AMD EPYC).", "Together these used 2.7 vCPU-hours."]}}